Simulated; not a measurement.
{"series": "On surfaces of HfF₄, a metal atom takes 4 Cl in exchange for the surface's halide", "what_changes": "the face or the site", "about": "These values are gathered from the members' own records, and the series may have further members that aren't given here. A pair of members is compared in the methods that have both. The methods disagree on it if two put it in opposite orders, each by more than any stated margin, and it's otherwise too close to tell if one is within that margin. Signs are counted likewise. A percentage is null where the mean size is within the margin. Agreement between methods doesn't show that they're right.", "quantities": [{"quantity": "the energy to take up the last ligand from its acid, in eV", "methods_and_checks": ["A model of a step in thermal atomic layer etching. Materials and reagents are varied systematically, so this pair needn't be a known or workable etch. Each value is the energy of its equation's right side less the left, so a large positive one is a very unfavourable step. What isn't in square brackets is a gas. Each gas is the one written molecule, though some would condense or form dimers, as those of Al and Ga do strongly. Plane-wave PAW DFT, with no zero-point terms. Learned potentials proposed the structures, r²SCAN+rVV10 converged them, and any other method is a single point on those. RPBE has no dispersion term, so can put a state that dispersion binds, as it does a large adsorbed molecule, far too high. This sort missed our check against the temperatures at which chlorosilanes and TiCl₄ begin to etch fluoride powders, which tests only an order. Over 17 cases, the energy of an atom's whole removal from one flat face in r²SCAN+rVV10 put 28 of 38 like pairs (74%) in the measured order, where the mark was 75% and chance gives 50%. Those cases rest on seven slabs, and no other ligand or sort of surface was tested. With two or more ligands on the atom, one search alone can miss a far lower form. "], "members": [{"member": "HfF₄(-111)", "note": "[Hf with 3 Cl] + HCl → [Hf with 4 Cl] + HF. With 4 Cl, 1 of the surface's own F has gone to a new site, and that state's energy includes this, on which the methods can differ much. By a learned potential, the surface with 4 Cl on its Hf atom and 4 F fewer is metastable by about 0.7 eV. This slab ends otherwise than ZrF₄'s of the same face, with two terminal F on the site for one, so their difference isn't the element's.", "r²SCAN+rVV10": 0.86, "HSE06-D3(BJ)": 0.74, "rev-vdW-DF2": 0.77, "RPBE": 0.94, "ωB97M-V": 0.76}, {"member": "HfF₄(100)", "note": "[Hf with 3 Cl] + HCl → [Hf with 4 Cl] + HF. With 4 Cl, a ligand is mainly bonded to a neighbouring Hf atom. By a learned potential, the surface with 4 Cl on its Hf atom and 4 F fewer is metastable by about 0.6 eV.", "r²SCAN+rVV10": 0.83, "HSE06-D3(BJ)": 0.7, "rev-vdW-DF2": 0.78, "RPBE": 0.92, "ωB97M-V": 0.83}, {"member": "HfF₄(100) with one added HfF₄ unit", "note": "[Hf with 3 Cl] + HCl → [Hf with 4 Cl] + HF. It starts from a rebuilt surface, 0.09 eV below the prepared one in r²SCAN+rVV10, in which the Hf atom has 6 F as neighbours. HSE06-D3(BJ), rev-vdW-DF2 and above all RPBE put the prepared surface below the rebuilt one, which shifts their values wherever only one side is rebuilt. With 4 Cl, the Hf atom has moved 2.0 Å from its place in the rebuilt surface. With 4 Cl, a ligand is mainly bonded to a neighbouring Hf atom.", "r²SCAN+rVV10": 0.42, "HSE06-D3(BJ)": 0.28, "rev-vdW-DF2": 0.34, "RPBE": 0.38}, {"member": "amorphous HfF₄", "note": "[Hf with 3 Cl] + HCl → [Hf with 4 Cl] + HF. By a learned potential, the surface with 4 Cl on its Hf atom and 4 F fewer is metastable by about 0.6 eV. Its own record lists a doubt.", "r²SCAN+rVV10": 0.81, "HSE06-D3(BJ)": 0.69, "rev-vdW-DF2": 0.73, "RPBE": 0.88, "ωB97M-V": 0.78}]}, {"quantity": "the energy for the atom to leave with its ligands, in eV", "methods_and_checks": ["A model of a step in thermal atomic layer etching. Materials and reagents are varied systematically, so this pair needn't be a known or workable etch. Each value is the energy of its equation's right side less the left, so a large positive one is a very unfavourable step. What isn't in square brackets is a gas. Each gas is the one written molecule, though some would condense or form dimers, as those of Al and Ga do strongly. Plane-wave PAW DFT, with no zero-point terms. Learned potentials proposed the structures, r²SCAN+rVV10 converged them, and any other method is a single point on those. RPBE has no dispersion term, so can put a state that dispersion binds, as it does a large adsorbed molecule, far too high. This sort missed our check against the temperatures at which chlorosilanes and TiCl₄ begin to etch fluoride powders, which tests only an order. Over 17 cases, the energy of an atom's whole removal from one flat face in r²SCAN+rVV10 put 28 of 38 like pairs (74%) in the measured order, where the mark was 75% and chance gives 50%. Those cases rest on seven slabs, and no other ligand or sort of surface was tested. With two or more ligands on the atom, one search alone can miss a far lower form. "], "members": [{"member": "HfF₄(-111)", "note": "[Hf with 4 Cl] → [vacancy] + HfCl₄. With 4 Cl, 1 of the surface's own F has gone to a new site, and that state's energy includes this, on which the methods can differ much. By a learned potential, the surface with 4 Cl on its Hf atom and 4 F fewer is metastable by about 0.7 eV. This slab ends otherwise than ZrF₄'s of the same face, with two terminal F on the site for one, so their difference isn't the element's.", "r²SCAN+rVV10": 1.89, "HSE06-D3(BJ)": 1.89, "rev-vdW-DF2": 1.43, "RPBE": -0.17, "ωB97M-V": 1.97}, {"member": "HfF₄(100)", "note": "[Hf with 4 Cl] → [vacancy] + HfCl₄. With 4 Cl, a ligand is mainly bonded to a neighbouring Hf atom. By a learned potential, the surface with 4 Cl on its Hf atom and 4 F fewer is metastable by about 0.6 eV.", "r²SCAN+rVV10": 2.38, "HSE06-D3(BJ)": 2.12, "rev-vdW-DF2": 1.51, "RPBE": -0.99, "ωB97M-V": 2.49}, {"member": "HfF₄(100) with one added HfF₄ unit", "note": "[Hf with 4 Cl] → [vacancy] + HfCl₄. It starts from a rebuilt surface, 0.09 eV below the prepared one in r²SCAN+rVV10, in which the Hf atom has 6 F as neighbours. HSE06-D3(BJ), rev-vdW-DF2 and above all RPBE put the prepared surface below the rebuilt one, which shifts their values wherever only one side is rebuilt. With 4 Cl, the Hf atom has moved 2.0 Å from its place in the rebuilt surface. With 4 Cl, a ligand is mainly bonded to a neighbouring Hf atom.", "r²SCAN+rVV10": 1.63, "HSE06-D3(BJ)": 1.41, "rev-vdW-DF2": 1.08, "RPBE": -0.63, "ωB97M-V": 1.77}, {"member": "amorphous HfF₄", "note": "[Hf with 4 Cl] → [vacancy] + HfCl₄. By a learned potential, the surface with 4 Cl on its Hf atom and 4 F fewer is metastable by about 0.6 eV. Its own record lists a doubt.", "r²SCAN+rVV10": 2.08, "HSE06-D3(BJ)": 1.97, "rev-vdW-DF2": 1.45, "ωB97M-V": 2.2}]}, {"quantity": "the energy of the whole removal from this site, in eV", "methods_and_checks": ["A model of a step in thermal atomic layer etching. Materials and reagents are varied systematically, so this pair needn't be a known or workable etch. Each value is the energy of its equation's right side less the left, so a large positive one is a very unfavourable step. What isn't in square brackets is a gas. Each gas is the one written molecule, though some would condense or form dimers, as those of Al and Ga do strongly. Plane-wave PAW DFT, with no zero-point terms. Learned potentials proposed the structures, r²SCAN+rVV10 converged them, and any other method is a single point on those. RPBE has no dispersion term, so can put a state that dispersion binds, as it does a large adsorbed molecule, far too high. This sort missed our check against the temperatures at which chlorosilanes and TiCl₄ begin to etch fluoride powders, which tests only an order. Over 17 cases, the energy of an atom's whole removal from one flat face in r²SCAN+rVV10 put 28 of 38 like pairs (74%) in the measured order, where the mark was 75% and chance gives 50%. Those cases rest on seven slabs, and no other ligand or sort of surface was tested. With two or more ligands on the atom, one search alone can miss a far lower form. "], "members": [{"member": "HfF₄(-111)", "note": "[surface] + 4 HCl → [vacancy] + HfCl₄ + 4 HF. This slab ends otherwise than ZrF₄'s of the same face, with two terminal F on the site for one, so their difference isn't the element's.", "r²SCAN+rVV10": 3.72, "HSE06-D3(BJ)": 3.29, "rev-vdW-DF2": 3.18, "RPBE": 2.06, "ωB97M-V": 3.7}, {"member": "HfF₄(100)", "note": "[surface] + 4 HCl → [vacancy] + HfCl₄ + 4 HF.", "r²SCAN+rVV10": 4.41, "HSE06-D3(BJ)": 3.72, "rev-vdW-DF2": 3.53, "RPBE": 1.7, "ωB97M-V": 4.44}, {"member": "HfF₄(100) with one added HfF₄ unit", "note": "[surface] + 4 HCl → [vacancy] + HfCl₄ + 4 HF. It starts from a rebuilt surface, 0.09 eV below the prepared one in r²SCAN+rVV10, in which the Hf atom has 6 F as neighbours. HSE06-D3(BJ), rev-vdW-DF2 and above all RPBE put the prepared surface below the rebuilt one, which shifts their values wherever only one side is rebuilt.", "r²SCAN+rVV10": 2.97, "HSE06-D3(BJ)": 2.1, "rev-vdW-DF2": 2.1, "ωB97M-V": 3.02}, {"member": "amorphous HfF₄", "note": "[surface] + 4 HCl → [vacancy] + HfCl₄ + 4 HF. Its own record lists a doubt.", "r²SCAN+rVV10": 3.76, "HSE06-D3(BJ)": 3.22, "rev-vdW-DF2": 3.06, "RPBE": 1.61, "ωB97M-V": 3.81}]}, {"quantity": "the energy to take up the last ligand from another reagent, in eV", "methods_and_checks": ["A model of a step in thermal atomic layer etching. Materials and reagents are varied systematically, so this pair needn't be a known or workable etch. Each value is the energy of its equation's right side less the left, so a large positive one is a very unfavourable step. What isn't in square brackets is a gas. Each gas is the one written molecule, though some would condense or form dimers, as those of Al and Ga do strongly. Plane-wave PAW DFT, with no zero-point terms. Learned potentials proposed the structures, r²SCAN+rVV10 converged them, and any other method is a single point on those. RPBE has no dispersion term, so can put a state that dispersion binds, as it does a large adsorbed molecule, far too high. This sort missed our check against the temperatures at which chlorosilanes and TiCl₄ begin to etch fluoride powders, which tests only an order. Over 17 cases, the energy of an atom's whole removal from one flat face in r²SCAN+rVV10 put 28 of 38 like pairs (74%) in the measured order, where the mark was 75% and chance gives 50%. Those cases rest on seven slabs, and no other ligand or sort of surface was tested. With two or more ligands on the atom, one search alone can miss a far lower form. "], "members": [{"member": "HfF₄(-111)", "note": "[Hf with 3 Cl] + SiCl₄ → [Hf with 4 Cl] + SiFCl₃. With 4 Cl, 1 of the surface's own F has gone to a new site, and that state's energy includes this, on which the methods can differ much. By a learned potential, the surface with 4 Cl on its Hf atom and 4 F fewer is metastable by about 0.7 eV. This slab ends otherwise than ZrF₄'s of the same face, with two terminal F on the site for one, so their difference isn't the element's.", "r²SCAN+rVV10": 0.32, "HSE06-D3(BJ)": 0.31, "rev-vdW-DF2": 0.29, "RPBE": 0.48}, {"member": "HfF₄(100)", "note": "[Hf with 3 Cl] + SiCl₄ → [Hf with 4 Cl] + SiFCl₃. With 4 Cl, a ligand is mainly bonded to a neighbouring Hf atom. By a learned potential, the surface with 4 Cl on its Hf atom and 4 F fewer is metastable by about 0.6 eV.", "r²SCAN+rVV10": 0.29, "HSE06-D3(BJ)": 0.26, "rev-vdW-DF2": 0.3, "RPBE": 0.46, "ωB97M-V": 0.31}, {"member": "HfF₄(100) with one added HfF₄ unit", "note": "[Hf with 3 Cl] + SiCl₄ → [Hf with 4 Cl] + SiFCl₃. It starts from a rebuilt surface, 0.09 eV below the prepared one in r²SCAN+rVV10, in which the Hf atom has 6 F as neighbours. HSE06-D3(BJ), rev-vdW-DF2 and above all RPBE put the prepared surface below the rebuilt one, which shifts their values wherever only one side is rebuilt. With 4 Cl, the Hf atom has moved 2.0 Å from its place in the rebuilt surface. With 4 Cl, a ligand is mainly bonded to a neighbouring Hf atom.", "r²SCAN+rVV10": -0.12, "HSE06-D3(BJ)": -0.15, "rev-vdW-DF2": -0.14, "RPBE": -0.09, "ωB97M-V": -0.16}, {"member": "amorphous HfF₄", "note": "[Hf with 3 Cl] + SiCl₄ → [Hf with 4 Cl] + SiFCl₃. By a learned potential, the surface with 4 Cl on its Hf atom and 4 F fewer is metastable by about 0.6 eV. Its own record lists a doubt.", "r²SCAN+rVV10": 0.26, "HSE06-D3(BJ)": 0.26, "rev-vdW-DF2": 0.25, "RPBE": 0.42, "ωB97M-V": 0.26}]}, {"quantity": "the energy of the whole removal from this site by that reagent, in eV", "methods_and_checks": ["A model of a step in thermal atomic layer etching. Materials and reagents are varied systematically, so this pair needn't be a known or workable etch. Each value is the energy of its equation's right side less the left, so a large positive one is a very unfavourable step. What isn't in square brackets is a gas. Each gas is the one written molecule, though some would condense or form dimers, as those of Al and Ga do strongly. Plane-wave PAW DFT, with no zero-point terms. Learned potentials proposed the structures, r²SCAN+rVV10 converged them, and any other method is a single point on those. RPBE has no dispersion term, so can put a state that dispersion binds, as it does a large adsorbed molecule, far too high. This sort missed our check against the temperatures at which chlorosilanes and TiCl₄ begin to etch fluoride powders, which tests only an order. Over 17 cases, the energy of an atom's whole removal from one flat face in r²SCAN+rVV10 put 28 of 38 like pairs (74%) in the measured order, where the mark was 75% and chance gives 50%. Those cases rest on seven slabs, and no other ligand or sort of surface was tested. With two or more ligands on the atom, one search alone can miss a far lower form. "], "members": [{"member": "HfF₄(-111)", "note": "[surface] + 4 SiCl₄ → [vacancy] + HfCl₄ + 4 SiFCl₃. This slab ends otherwise than ZrF₄'s of the same face, with two terminal F on the site for one, so their difference isn't the element's.", "r²SCAN+rVV10": 1.55, "HSE06-D3(BJ)": 1.55, "rev-vdW-DF2": 1.27, "RPBE": 0.21, "ωB97M-V": 1.62}, {"member": "HfF₄(100)", "note": "[surface] + 4 SiCl₄ → [vacancy] + HfCl₄ + 4 SiFCl₃.", "r²SCAN+rVV10": 2.24, "HSE06-D3(BJ)": 1.98, "rev-vdW-DF2": 1.61, "RPBE": -0.14, "ωB97M-V": 2.35}, {"member": "HfF₄(100) with one added HfF₄ unit", "note": "[surface] + 4 SiCl₄ → [vacancy] + HfCl₄ + 4 SiFCl₃. It starts from a rebuilt surface, 0.09 eV below the prepared one in r²SCAN+rVV10, in which the Hf atom has 6 F as neighbours. HSE06-D3(BJ), rev-vdW-DF2 and above all RPBE put the prepared surface below the rebuilt one, which shifts their values wherever only one side is rebuilt.", "r²SCAN+rVV10": 0.8, "ωB97M-V": 0.94}, {"member": "amorphous HfF₄", "note": "[surface] + 4 SiCl₄ → [vacancy] + HfCl₄ + 4 SiFCl₃. Its own record lists a doubt.", "r²SCAN+rVV10": 1.59, "HSE06-D3(BJ)": 1.48, "rev-vdW-DF2": 1.15, "ωB97M-V": 1.72}]}]}